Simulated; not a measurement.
{"formula": "K4Be3O5", "space_group": "C2/c", "property": "elastic stiffness", "method": {"name": "r²SCAN, from the stresses under strains of about 1% with the atoms relaxed, at 0 K", "program": "dft", "known_error": "In our tests of r²SCAN on semiconductors and insulators without moments, the bulk modulus was typically 6% from the measured one (167 crystals), and the shear modulus 4%, mostly too high (57)."}, "notes": ["The constants are the independent ones, in Voigt's notation, with x along a and y in the plane of a and b.", "The first three moduli are a polycrystal's, as Hill's means of Reuss's and Voigt's bounds, and they give the sound speeds and the Debye temperature. The hydrostatic bulk modulus is a single crystal's, in the limit of zero pressure. The minimum conductivity is Cahill's estimate of what vibrations alone would carry in the same solid fully disordered, at high temperature, and isn't the crystal's.", "An elastically stable crystal can still have unstable vibrations.", "The remaining notes are on the crystal's structure and ground state.", "The gap in r²SCAN is typically 20 to 30% too narrow, by our tests."], "caution": "Some of these results are doubtful; see the notes after them.", "structure": {"cell": {"a": 10.28, "b": 7.214, "c": 10.733, "beta": 118.1}, "sites": [["K", "8f", 0.1659, 0.107, 0.0937], ["K", "8f", 0.1726, 0.4203, 0.5767], ["Be", "4e", 0, 0.2314, 0.25], ["Be", "4e", 0, 0.5197, 0.25], ["Be", "4e", 0, 0.8096, 0.25], ["O", "4e", 0, 0.021, 0.25], ["O", "8f", 0.052, 0.324, 0.8783], ["O", "8f", 0.1274, 0.3609, 0.2672]], "relaxed_in": "r²SCAN", "starting_structure": "a calculated one from the Materials Project"}, "values": {"bulk_modulus_GPa": 52.2, "shear_modulus_GPa": 27.5, "young_modulus_GPa": 70.2, "poisson_ratio": 0.28, "elastically_stable": true, "elastic_constants_GPa": {"C11": 69.7, "C12": 13.8, "C13": 31.5, "C22": 222, "C23": 25.4, "C33": 77.7, "C44": 20.9, "C55": 17.9, "C66": 22.8, "C15": 0.1, "C25": 3.8, "C35": 0.5, "C46": 6.7}, "density_g_per_cm3": 2.49, "hydrostatic_bulk_modulus_GPa": 47.6, "bulk_modulus_bounds_GPa": [47.6, 56.8], "shear_modulus_bounds_GPa": [22.7, 32.3], "universal_anisotropy_index": 2.3, "bulk_over_shear_modulus": 1.9, "young_moduli_along_x_y_z_GPa": [56.9, 213, 61.8], "linear_compressibilities_along_x_y_z_per_TPa": [10.3, 2.99, 7.74], "longitudinal_sound_speed_km_per_s": 5.97, "transverse_sound_speed_km_per_s": 3.32, "mean_sound_speed_km_per_s": 3.7, "debye_temperature_K": 450, "minimum_lattice_thermal_conductivity_W_per_m_K": 1.2}, "ground_state": {"method": "r²SCAN", "program": "dft", "energy_above_hull_meV_per_atom": 0, "magnetic_order": "none"}, "notes_on_the_results": {"notes": ["The crystal is so anisotropic that its polycrystal's shear modulus, and what follows from that, is only a rough guide."]}, "run_times": {"this_property": ["r²SCAN relaxation in a fixed cell for the elastic constants, 3 runs (24 atoms, 63 k-points): from 15 s (1 step) to 73 s (5 steps) on 4 vCPUs, summing to 1.8 min.", "r²SCAN relaxation in a fixed cell for the elastic constants, 4 runs (24 atoms, 63 k-points): from 9 s (4 steps) to 12 s (5 steps) on 16 vCPUs (AMD EPYC), summing to 42 s.", "r²SCAN relaxation in a fixed cell for the elastic constants, 2 runs (24 atoms, 63 k-points): 3 s (4 steps) and 3 s (5 steps) on one H100 GPU.", "Together these used 18 vCPU-minutes and 7 s of an H100."]}}